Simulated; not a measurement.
{"formula": "LiCu3MnSe4", "space_group": "P-43m", "property": "optical response and colour of a metal", "method": {"name": "r²SCAN", "program": "dft", "known_error": "In our tests on 21 metals, its reflectance near 633 nm missed the measured one by 4 percentage points in the median, but by 19 to 28 in copper, TiN and AuAl₂, and in an earlier test by 38 in VN."}, "notes": ["The spectrum is that of independent particles, without local fields or spin–orbit coupling. The free electrons' damping isn't calculated, but taken as 0.1 eV. The transitions between bands are smeared by 0.1 eV, and their lifetimes, which would smooth peaks and dips, are left out.", "A reflectance is a flat surface's at normal incidence, and the colour is that of its mirror reflection in daylight. They and ε are means over polarisations. The film is free-standing and has that mean ε, and the sunlight is AM1.5G. The sphere is far smaller than the wavelength, and a value for a range is a mean over photon energy. The dip is the lowest clear local minimum from 390 to 750 nm, and its place is only rough.", "r²SCAN puts the filled d bands of Cu too high, so any transitions from them begin too low, in a true metal by some tenths of an eV. These are the figures of the magnetic order that is given, and can change much with that order. The plasma energy and colour can be far off if the moments are false.", "The lowest plasmon is taken as the first energy at which ε₁ rises through zero with an ε₂ under 2, or under 5 if that zero is sharp. The strongest peak of energy loss can lie far higher.", "The remaining notes are on the crystal's structure and ground state.", "r²SCAN can give a metal moments that are too large, or that the real one lacks, and can choose the wrong order."], "caution": "The crystal's structure or ground state is in some doubt; see the notes after the results.", "values": {"unscreened_plasma_energy_of_free_electrons_eV": 2.02, "lowest_plasmon_eV": 1.38, "interband_onset_eV": null, "width_of_clear_window_above_plasmon_eV": 0.15, "reflectance_percent": {"450 nm": 25, "550 nm": 19, "633 nm": 14, "650 nm": 13}, "permittivity_at_633_nm": {"ε1": 4.3, "ε2": 1.5}, "dip_in_reflectance": {"wavelength_nm": 390, "reflectance_percent": 16}, "interband_ε2": {"0.5 eV": 32, "0.75 eV": 11, "1 eV": 4.2, "1.25 eV": 1.4, "1.5 eV": 0.9, "2 eV": 1.5, "3 eV": 3.6, "5 eV": 3.6}, "colour_CIELAB": {"L*": 50, "a*": -4, "b*": -9, "C*": 10}, "sunlight_absorbed_by_an_opaque_piece_percent": 69, "daylight_through_a_10_nm_film_percent": 75, "absorption_of_a_small_sphere_in_water_um2_per_um3": {"400 to 700 nm": 9.7, "700 to 1350 nm": 19}, "mean_interband_ε2_from_800_to_2500_nm": 6.9}, "structure": {"cell": {"a": 5.675}, "sites": [["Li", "1a", 0, 0, 0], ["Cu", "3c", 0, 0.5, 0.5], ["Mn", "1b", 0.5, 0.5, 0.5], ["Se", "4e", 0.2547, 0.2547, 0.2547]], "relaxed_in": "r²SCAN", "starting_structure": "a calculated one from the Open Quantum Materials Database"}, "ground_state": {"method": "r²SCAN", "program": "dft", "energy_above_hull_meV_per_atom": 35, "magnetic_order": "ferromagnetic"}, "notes_on_the_results": {"notes": ["With the transitions between bands, the lowest plasmon lies at 1.38 eV, where the mean ε₁ rises through zero and ε₂, with the free electrons' part, is 1.1.", "Up to 8 eV, the mean ε₂ of the transitions between bands has local peaks of 5.1 at 2.8 eV, 4.8 at 3.7 eV and 7.7 at 5.3 eV. It is already over 1 at 0.3 eV, the lowest energy that is looked at, so no onset is given. It stays under 1 from the plasmon up to 1.53 eV, which is a clear window of 0.15 eV.", "Between 0.5 and 5 eV, a small sphere of it in water absorbs with its most prominent peak at 1.19 eV, where its cross-section for each volume is 63 μm² per μm³ and ε is −3.1 + 1.9i. The sphere's plasmon needs ε₁ near −3.5 and a small ε₂.", "The remaining notes are on the crystal's structure and ground state.", "The Mn ions lie on a symmetry axis and, by a rough count from the net moment, may have their d level partly filled. Uniform strains that split it led to no clearly lower state, but no run started from a Jahn–Teller distortion that alternates from ion to ion. So r²SCAN could have missed a gap that needs such a distortion, or an order of the orbitals or charges."]}, "run_times": {"this_property": ["r²SCAN single point with independent-particle optics (9 atoms, 500 k-points, 130 bands, k·p interpolation between the k-points, spin-polarised): 3.0 min on 4 vCPUs (Intel Xeon)."]}}